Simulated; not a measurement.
{"formula": "Al2BiSb", "space_group": "I-42d", "property": "relaxed structure and formation energy", "method": {"name": "r²SCAN+rVV10", "program": "dft", "known_error": "On compounds with a large volume per atom in our tests, it missed measured formation enthalpies by 0.06 eV per atom and volumes by 1.7% on average. Its competing phases and elements may have used one too. Put on one zero, their energies agreed within 0.13 meV per atom in nine of ten, but about one magnetic run in fifty ended in another state."}, "notes": ["A learned potential took the relaxation's first steps, and DFT finished it. No distortion of lower symmetry was looked for, except any that an order of spins or orbitals brings, so the crystal may be unstable against one.", "The values with spin–orbit coupling rest on a further run, with no atom moved. All the others leave it out. In our tests on four compounds of Pb, formation energies lay 0.12 eV per atom below measured enthalpies on average without the coupling, and 0.03 below with it.", "The hull is built from a list of measured and predicted phases of these elements, in the same method. Most of those were relaxed by a learned potential and then loosely by DFT, which in a few left the potential's cell as it was.", "Without spin–orbit coupling, which lowers free atoms of Tl, Pb, Bi and Po, the cohesive energy is too high.", "The formation energy is relative to fcc Al, rhombohedral Bi and rhombohedral Sb.", "Our list of phases has no other structure of this formula, so none was compared.", "Its two gaps alone don't show whether spin–orbit coupling has inverted the bands.", "Without spin–orbit coupling, the gap in r²SCAN+rVV10 of a compound of Pb, Bi or Po can be far wider than the real one, as it is in PbTe and Bi₂Te₃.", "With spin–orbit coupling a gap in r²SCAN+rVV10 is usually too narrow, unless the bands are inverted, so it needn't be nearer the real one than the gap without."], "values": {"formation_energy_eV_per_atom": -0.104, "energy_above_hull_meV_per_atom": 14, "cohesive_energy_eV_per_atom": 3.31, "band_gap_eV": 1.1, "gap_is_direct": true, "least_direct_gap_eV": 1.1, "density_g_per_cm3": 5.24, "volume_Å3_per_atom": 30.46, "magnetic_order": "none", "formation_energy_with_spin_orbit_eV_per_atom": -0.083, "band_gap_with_spin_orbit_eV": 0.71, "least_direct_gap_with_spin_orbit_eV": 0.71, "dimensions_of_bonding": 3, "is_polar": false, "nearest_neighbours_Å": {"Al–Sb": 2.67, "Al–Bi": 2.74}, "neighbours": {"Al": "2 Sb at 2.67 Å and 2 Bi at 2.74 Å", "Bi": "4 Al at 2.74 Å [tetrahedron]", "Sb": "4 Al at 2.67 Å [tetrahedron]"}, "lowest_mixture_of_other_formulas": [{"formula": "AlSb", "space_group": "F-43m", "share_of_atoms": 0.5, "formation_energy_eV_per_atom": -0.238, "structure_is_from": "the Materials Project"}, {"formula": "Al", "share_of_atoms": 0.25}, {"formula": "Bi", "share_of_atoms": 0.25}], "energy_above_that_mixture_meV_per_atom": 14}, "structure": {"cell": {"a": 6.247, "c": 12.489}, "sites": [["Al", "8d", 0.2591, 0.25, 0.125], ["Bi", "4a", 0, 0, 0], ["Sb", "4b", 0, 0, 0.5]], "relaxed_in": "r²SCAN+rVV10", "before_relaxation": {"source": "a calculated one from the Alexandria database", "space_group": "I-42d", "cell": {"a": 6.34, "c": 12.667}, "sites": [["Al", "8d", 0.2601, 0.25, 0.125], ["Bi", "4a", 0, 0, 0], ["Sb", "4b", 0, 0, 0.5]]}}, "notes_on_the_results": {"notes": ["No moments survive from a start with parallel spins.", "The band gap is direct, at Γ."]}, "run_times": {"relaxation_and_ground_state": ["The learned potential PET-MAD, first guess at the structure, which DFT may not use (8 atoms): 14 s on 4 vCPUs (Intel Xeon).", "r²SCAN+rVV10 single point, 3 runs (8 atoms): from 7 s (32 k-points) to 12 s (36 k-points, spin-polarised) on 4 vCPUs (AMD EPYC), summing to 29 s.", "r²SCAN+rVV10 relaxation (8 atoms, 75 k-points, 5 steps): 12 s on 4 vCPUs (AMD EPYC).", "r²SCAN+rVV10 single point with band energies, 2 runs (8 atoms, 36 k-points): 9 s (bands at 14 k-points) and 12 s (bands at 49 k-points) on 4 vCPUs (AMD EPYC).", "r²SCAN+rVV10+SOC single point with band energies, 2 runs (8 atoms, 32 k-points): 6 s (with a search for the band edges over many further k-points) and 8 s (bands at 8 k-points) on 16 vCPUs (AMD EPYC).", "Together these used 8.8 vCPU-minutes."]}}